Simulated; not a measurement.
{"formula": "Sr(OH)Cl", "space_group": "P6_3mc", "property": "quasiparticle band gap", "method": {"name": "G₀W₀ from r²SCAN, without phonons or spin–orbit coupling, but for the values that name the coupling", "program": "dft", "known_error": "In our tests on 11 crystals to which it gave over 7 eV, G₀W₀ from r²SCAN missed the measured band gap by 0.45 eV on average and by up to 0.9, and was too wide in all five oxides and too narrow in three of four fluorides."}, "notes": ["For the gap with spin–orbit coupling, each band edge is moved as the coupling moves it in r²SCAN.", "Excitons absorb light below this gap: by some tens of meV in a covalent semiconductor, by up to several tenths of an eV in an oxide, and by 1 to 4 eV where molecular ions or separate groups, such as NO₂⁻ or VO₄³⁻, hold them.", "The DFT code gives the quasiparticle levels, and our own scripts extrapolate them in plane waves and k-points and interpolate them onto a denser mesh of k-points."], "caution": "Some of these results are doubtful; see the notes after them.", "values": {"band_gap_eV": 8.13, "gap_type": "direct, or nearly so", "valence_top_at": "Γ", "conduction_bottom_at": "Γ", "least_direct_gap_eV": 8.13, "numerical_error_eV": 0.1, "quasiparticle_weight_at_valence_top": 0.79, "quasiparticle_weight_at_conduction_bottom": 0.87, "gap_between_the_same_states_in_r²SCAN_eV": 5.71, "gap_between_the_same_states_with_bare_exchange_eV": 14.7, "band_gap_with_spin_orbit_eV": 8.11, "least_direct_gap_with_spin_orbit_eV": 8.11}, "structure": {"cell": {"a": 4.152, "c": 9.944}, "sites": [["Sr", "2b", "1/3", "2/3", 0], ["O", "2a", 0, 0, 0.066], ["H", "2a", 0, 0, 0.1631], ["Cl", "2b", "1/3", "2/3", 0.3124]], "relaxed_in": "r²SCAN", "starting_structure": "a calculated one from the Materials Project"}, "ground_state": {"method": "r²SCAN", "program": "dft", "energy_above_hull_meV_per_atom": 0, "band_gap_eV": 5.71, "magnetic_order": "none"}, "notes_on_the_results": {"notes": ["Other k-points, in another valley or along a flat band, lie so near an edge in energy that whether the gap is direct is too close to tell. Taken at face value, the valence band is about as high at H as at Γ.", "In r²SCAN the valence-band top is at H, where G₀W₀'s band is too near its own top to tell which is higher.", "On 72 k-points, with the screening and the empty bands cut off at 100 eV, G₀W₀'s gap is an unconverged 7.58 eV. Extrapolating the mesh, from 24 and 72 points, changes that by 0.00 eV. Extrapolating the basis, by runs with harder PAW files and cutoffs of up to 260 eV on a coarser mesh, and by a remainder that is fitted to higher cutoffs in small cells, changes it by +0.55 eV. The numerical error is about ±0.10 eV, mostly from the basis.", "Leaving out phonons usually makes so wide a gap wider than the real one, but G₀W₀ itself can fall short here, and the two errors then partly cancel: against measured gaps with the phonons' narrowing removed, G₀W₀ from r²SCAN was 0.3 eV too narrow in MgO and 0.9 in LiF.", "Spin–orbit coupling changes r²SCAN's gap by under 0.02 eV."]}, "run_times": {"this_property": ["G₀W₀@r²SCAN quasiparticle energies with their ground state, 6 runs (8 atoms): from 6 s (4 k-points, 361 bands, 100 eV screening cutoff) to 92 s (72 k-points, 361 bands, 100 eV screening cutoff) on 4 vCPUs (Intel Xeon), summing to 3.2 min.", "r²SCAN single point with band energies (8 atoms, 108 k-points, bands at 9 k-points): 8 s on 4 vCPUs (Intel Xeon).", "r²SCAN+SOC single point with band energies (8 atoms, 108 k-points, with a search for the band edges over many further k-points): 7 s on 16 vCPUs (Intel Xeon).", "Together these used 15 vCPU-minutes."]}}